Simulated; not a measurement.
{"title": "On MnCl₂(10-14), one Mn atom takes 2 CH₃ in exchange for the surface's halide", "sort": "ligand exchange", "process": "A model of a step in thermal atomic layer etching. Materials and reagents are varied systematically, so this pair needn't be a known or workable etch.", "surface": "MnCl₂(10-14). The reacting atom is one of the top Mn atoms, chosen for its low coordination. It starts with 5 Cl as neighbours, of which no Cl is terminal.", "notation": "Each energy is that of its equation's right side less the left, so it's negative where energy is released. What isn't in square brackets is a gas.", "series": [{"series": "On chlorides, heavier halides and chlorinated surfaces, a metal atom takes 2 CH₃ in exchange for the surface's halide", "what_changes": "the surface", "here": "MnCl₂(10-14)"}, {"series": "On the (10-14) face of a dichloride of the CdCl₂ type, a metal atom takes 2 CH₃ in exchange for the surface's halide", "what_changes": "the compound", "here": "MnCl₂"}, {"series": "On MnCl₂(10-14), one Mn atom takes 2 of an anionic ligand in exchange for the surface's halide", "what_changes": "the ligand", "here": "CH₃"}, {"series": "On MnCl₂(10-14), one Mn atom takes one CH₃ after another", "what_changes": "their number", "here": 2}, {"series": "On chlorides, heavier halides and chlorinated surfaces, a metal atom takes as many CH₃ as its valence", "what_changes": "the surface", "here": "MnCl₂(10-14)"}], "method": {"slab": "The slab was cut from the crystal, at r²SCAN+rVV10's lattice, as a stoichiometric and nonpolar one whose ending the learned potential PET-MAD chose. Both its sides were relaxed in r²SCAN+rVV10 before its lowest atoms were held. Its ions start in high spin, all parallel. The searches for lower electronic states keep that order, and no Hubbard U is used. For this record DFT relaxed all but the 18 held atoms of the slab's 72 (Mn₂₄Cl₄₈), in a periodic cell of 13.15 by 13.15 Å at 66° (1.58 nm²) that is 27.5 Å high.", "dft": "Plane-wave PAW DFT in our DFT code, with a cutoff of 570 eV (around which the plane waves fade out), the Γ point alone, Gaussian smearing of 0.02 eV and a dipole correction. Each gas is one molecule in a box, at the same cutoff. Structures were converged on r²SCAN+rVV10's own forces, to 0.03 eV/Å unless a doubt says otherwise, by our optimiser, in which a learned potential only chooses the next point. Each energy is then a single point with a search for lower electronic states, magnetic ones included. The values in HSE06-D3(BJ), rev-vdW-DF2, RPBE and ωB97M-V are such single points on r²SCAN+rVV10's structures, and not those methods' own minima or saddles. RPBE has no dispersion term, so can put a state that dispersion binds, as it does a large adsorbed molecule, far too high.", "search": "Each changed surface was searched with the potential PET-MAD-S 1.6, learned from r²SCAN without spin, with D3(BJ) added, in 144 to 480 relaxations from random starts, short hot dynamics, ligands placed anew and hops of anions. That potential was shown Mg in place of Mn. The lowest forms were then annealed and ranked again by a second learned potential, for further starts. Only forms in which every ligand is whole and bonded to the reacting atom, and no other metal atom has moved by over 1.6 Å, were counted. Those counts include a deeper search, from new starts and with more moves of anions, for the surface with 2 CH₃ on its Mn atom and 2 Cl fewer and the surface without its Mn atom and 2 Cl. The vacancy was also searched without the limit on moves, which gained 0.1 eV at most. Molecules' shapes and spins were searched with the learned potential OrbMol-v2. DFT relaxed the lowest one or few of each, and its own lowest is given. A lower form may exist.", "crystal": "The bulk crystal is MnCl₂ in the space group R-3m, relaxed in r²SCAN+rVV10, with a 7×7×7 mesh of k-points. It starts as a ferromagnet, and its largest moment in μB ends at 4.6 in HSE06-D3(BJ), 4.6 in RPBE, 4.5 in rev-vdW-DF2, 4.6 in r²SCAN+rVV10 and 4.6 in ωB97M-V."}, "known_errors": ["This sort missed our check against the temperatures at which chlorosilanes and TiCl₄ begin to etch fluoride powders, which tests only an order. Over 17 cases, the energy of an atom's whole removal from one flat face in r²SCAN+rVV10 put 28 of 38 like pairs (74%) in the measured order, where the mark was 75% and chance gives 50%. Those cases rest on seven slabs, and no other ligand or sort of surface was tested.", "A search with twice the effort and another seed led DFT to a form of one of the changed surfaces over 0.1 eV lower in 11 of 46 repeated cases (by up to 1.33 eV). Those repeats were made without any deeper search. On halides, slabs with 1.5 to 2.1 times the atoms changed 12 cases' energies by 0.076 eV on average (2.1% of their mean size), and by at most 0.22. VASP, on the same structures and where it found the same total moments, changed 26 cases' energies by 0.035 eV on average (1.3% of their mean size), and by at most 0.18. A finer k-mesh changed 24 cases' energies by 0.007 eV on average (0.2% of their mean size), and by at most 0.08.", "With two or more ligands on the atom, one search alone can miss a far lower form. ", "Molecules and crystals passed our check of the changes between like cases, against measured or tabulated enthalpies, which include the vibrations that these energies lack. r²SCAN+rVV10's mean errors, with their shares of the enthalpies' mean size, were 0.17 eV (5%) for 19 sublimations of halides, 0.10 eV (9%) for 13 gaseous dimers and adducts, 0.31 eV (33%) for 9 gas reactions that each exchange two to four F for Cl (half of it from InF₃ alone) and 0.33 eV (35%) for 4 reactions that form gaseous acetylacetonates. In the first two groups its values mostly lie above the enthalpies. On r²SCAN+rVV10's structures the four shares were 4, 8, 50 and 52% in HSE06-D3(BJ); 11, 10, 39 and 46% in rev-vdW-DF2; 43, 42, 41 and 53% in RPBE; 4, 5, 35 and 24% in ωB97M-V.", "Energies are electronic ones, extrapolated to no smearing, with no zero-point, thermal or entropy terms and no spin–orbit coupling. They hold for this slab and coverage, and the slab's size wasn't varied for this case.", "These are differences between minima. No barrier was calculated, nor any decomposition of the ligands, and each gas is the one written molecule, though some would condense or form larger ones."], "values": [{"quantity": "energy to take up the last ligand from its acid", "definition": "[the surface with 1 CH₃ on its Mn atom and 1 Cl fewer] + CH₄ → [the surface with 2 CH₃ on its Mn atom and 2 Cl fewer] + HCl", "eV": {"r²SCAN+rVV10": 2.68, "HSE06-D3(BJ)": 2.68, "rev-vdW-DF2": 2.52, "RPBE": 2.54, "ωB97M-V": 2.7}, "agreement": "The 4 methods with dispersion agree on the sign, and span 0.18 eV, or 7% of r²SCAN+rVV10's value. RPBE, without dispersion, has the same sign as r²SCAN+rVV10."}, {"quantity": "energy for the atom to leave with its ligands", "definition": "[the surface with 2 CH₃ on its Mn atom and 2 Cl fewer] → [the surface without its Mn atom and 2 Cl] + Mn(CH₃)₂", "eV": {"r²SCAN+rVV10": 1.88, "HSE06-D3(BJ)": 1.96, "rev-vdW-DF2": 1.53, "RPBE": 0.22, "ωB97M-V": 2.05}, "agreement": "The 4 methods with dispersion agree on the sign, and span 0.52 eV, or 28% of r²SCAN+rVV10's value. RPBE, without dispersion, has the same sign as r²SCAN+rVV10."}, {"quantity": "energy for the atom to leave as its plain halide", "definition": "[the starting surface] → [the surface without its Mn atom and 2 Cl] + MnCl₂", "eV": {"r²SCAN+rVV10": 2.81, "HSE06-D3(BJ)": 3.01, "rev-vdW-DF2": 2.31, "RPBE": 1.07, "ωB97M-V": 3.09}, "agreement": "The 4 methods with dispersion agree on the sign, and span 0.78 eV, or 28% of r²SCAN+rVV10's value. RPBE, without dispersion, has the same sign as r²SCAN+rVV10."}, {"quantity": "energy of the whole removal from this site", "definition": "[the starting surface] + 2 CH₄ → [the surface without its Mn atom and 2 Cl] + Mn(CH₃)₂ + 2 HCl", "eV": {"r²SCAN+rVV10": 7.26, "HSE06-D3(BJ)": 7.33, "rev-vdW-DF2": 6.63, "RPBE": 5.34, "ωB97M-V": 7.41}, "agreement": "The 4 methods with dispersion agree on the sign, and span 0.78 eV, or 11% of r²SCAN+rVV10's value. RPBE, without dispersion, has the same sign as r²SCAN+rVV10."}, {"quantity": "energy of the whole removal from the bulk crystal", "definition": "[one Mn atom's share of the bulk crystal] + 2 CH₄ → Mn(CH₃)₂ + 2 HCl", "eV": {"r²SCAN+rVV10": 6.74, "HSE06-D3(BJ)": 6.73, "rev-vdW-DF2": 6.22, "RPBE": 5.13, "ωB97M-V": 6.79}, "agreement": "The 4 methods with dispersion agree on the sign, and span 0.57 eV, or 8% of r²SCAN+rVV10's value. RPBE, without dispersion, has the same sign as r²SCAN+rVV10."}], "notes": ["In the search for the surface with 2 CH₃ on its Mn atom and 2 Cl fewer, the learned potential met a form 0.25 eV below its own lowest, in which a ligand broke up or bonded to another atom than a metal's, and which DFT didn't calculate. That form was passed over, so the state may be metastable."], "states": {"about": "All of these are r²SCAN+rVV10's, unless a key names another method. An atom's number is its place in the cell, and a bonded neighbour is any atom within about 1.3 times the sum of the covalent radii. Atoms' moments are Hirshfeld's. A slab's gap and edges are those of the whole thin slab at its k-points, surface states and underside included, so they aren't the material's own. Where a molecule has no bound empty level, its LUMO is a state of its box. The dipole is the whole cell's, and is positive where its positive end is on top. Numbers differ from state to state. Positions are those of the reacting atom, its ligands and their bonded neighbours, or of the atoms around a vacancy, with the vacuum along +z.", "each": [{"state": "the starting surface", "formula": "Mn₂₄Cl₄₈", "bonded_neighbours_Å": {"Mn10": "Cl62 2.41, Cl61 2.41, Cl28 2.46, Cl59 2.59, Cl60 2.59"}, "bonds_that_tie_it_to_the_surface_Å": {"Mn10": [2.41, 2.41, 2.46, 2.59, 2.59]}, "bader_charges_e": {"Mn10": 1.41}, "moments_muB": {"cell": 120.0, "Mn10": 4.63, "sizes on the other Mn": "4.61 to 4.63"}, "gap_eV": {"r²SCAN+rVV10": 2.5, "HSE06-D3(BJ)": 4.2}, "band_edges_from_the_vacuum_eV": {"r²SCAN+rVV10": {"highest_filled": -6.2, "lowest_empty": -3.71}, "HSE06-D3(BJ)": {"highest_filled": -7.09, "lowest_empty": -2.89}}, "dipole_e_Å": 0.0, "positions_Å": "Mn10 12.88 0.41 13.81; Cl28 13.06 0.14 11.37; Cl59 15.41 -0.12 13.95; Cl60 12.34 -2.12 13.95; Cl61 13.61 2.65 14.31; Cl62 10.54 0.65 14.31"}, {"state": "the surface with 1 CH₃ on its Mn atom and 1 Cl fewer", "formula": "Mn₂₄CH₃Cl₄₇", "other_starts_relaxed_by_dft_lie_higher_by_eV": [0.0, 0.0, 0.05], "bonded_neighbours_Å": {"Mn10": "C72 2.24, Cl61 2.44, Cl28 2.46, Cl60 2.56"}, "bonds_that_tie_it_to_the_surface_Å": {"Mn10": [2.44, 2.46, 2.56]}, "ligands'_bonds_to_metal_atoms_Å": ["CH₃: C72–Mn10 2.24, C72–Mn15 2.25"], "rise_from_its_starting_place_Å": -0.02, "bader_charges_e": {"Mn10": 1.38, "C72": -0.63, "sum over the ligands": -0.58}, "moments_muB": {"cell": 120.0, "Mn10": 4.65, "sizes on the other Mn": "4.60 to 4.64"}, "gap_eV": {"r²SCAN+rVV10": 2.07, "HSE06-D3(BJ)": 3.66}, "dipole_e_Å": 0.09}, {"state": "the surface with 2 CH₃ on its Mn atom and 2 Cl fewer", "formula": "Mn₂₄C₂H₆Cl₄₆", "other_starts_relaxed_by_dft_lie_higher_by_eV": [0.19], "bonded_neighbours_Å": {"Mn10": "C75 2.12, C71 2.24, Cl28 2.53, Cl59 2.53"}, "bonds_that_tie_it_to_the_surface_Å": {"Mn10": [2.53, 2.53]}, "ligands'_bonds_to_metal_atoms_Å": ["CH₃: C71–Mn10 2.24, C71–Mn22 2.22", "CH₃: C75–Mn10 2.12"], "rise_from_its_starting_place_Å": 0.01, "bader_charges_e": {"Mn10": 1.29, "C71": -0.62, "C75": -0.45, "sum over the ligands": -1.15}, "moments_muB": {"cell": 120.0, "Mn10": 4.65, "sizes on the other Mn": "4.60 to 4.65"}, "gap_eV": {"r²SCAN+rVV10": 1.79, "HSE06-D3(BJ)": 3.34}, "band_edges_from_the_vacuum_eV": {"r²SCAN+rVV10": {"highest_filled": -5.33, "lowest_empty": -3.54}, "HSE06-D3(BJ)": {"highest_filled": -6.05, "lowest_empty": -2.72}}, "dipole_e_Å": 0.14, "positions_Å": "Mn10 13.08 0.97 13.81; Mn22 15.80 2.52 13.78; Cl28 13.10 0.12 11.43; Cl59 15.40 -0.03 14.02; C71 13.71 3.07 14.27; H72 12.74 3.15 13.74; H73 13.47 3.07 15.34; H74 14.12 4.07 14.07; C75 11.07 0.54 14.35; H76 10.42 1.35 14.67; H77 10.68 0.19 13.37; H78 11.08 -0.24 15.13"}, {"state": "CH₄", "formula": "CH₄", "bonded_neighbours_Å": {"H1": "C2 1.09"}, "bader_charges_e": {"H1": -0.01, "C2": 0.02}}, {"state": "HCl", "formula": "HCl", "bonded_neighbours_Å": {"H1": "Cl2 1.28"}, "bader_charges_e": {"H1": 0.29, "Cl2": -0.29}}, {"state": "the surface without its Mn atom and 2 Cl", "formula": "Mn₂₃Cl₄₆", "bonded_neighbours_Å": {"Cl27": "Mn22 2.41, Mn23 2.41", "Cl58": "Mn21 2.30, Mn22 2.53", "Cl59": "Mn14 2.30, Mn23 2.53", "Mn22": "Cl27 2.41, Cl58 2.53, Cl52 2.53, Cl57 2.61, Cl48 2.61, Cl46 2.66", "Mn23": "Cl27 2.41, Cl59 2.53, Cl52 2.53, Cl44 2.61, Cl55 2.61, Cl50 2.66", "Mn21": "Cl58 2.30, Cl63 2.35, Cl57 2.43, Cl56 2.44", "Mn14": "Cl59 2.30, Cl60 2.35, Cl44 2.43, Cl45 2.44"}, "moments_muB": {"cell": 115.0, "sizes on the other Mn": "4.60 to 4.63"}, "gap_eV": {"r²SCAN+rVV10": 2.47, "HSE06-D3(BJ)": 4.17}, "dipole_e_Å": 0.17, "positions_Å": "Mn14 9.83 -2.12 13.86; Mn21 16.43 2.19 13.86; Mn22 15.44 -0.28 11.58; Mn23 12.49 -2.21 11.58; Cl27 13.07 0.13 11.41; Cl58 15.49 0.10 14.08; Cl59 12.12 -2.10 14.08"}, {"state": "Mn(CH₃)₂", "formula": "MnC₂H₆", "bonded_neighbours_Å": {"Mn1": "C6 2.06, C2 2.06"}, "bader_charges_e": {"Mn1": 1.16, "C2": -0.5, "C6": -0.5}, "moments_muB": {"molecule": 5.0, "Mn1": 4.91}, "homo_lumo_gap_eV": {"r²SCAN+rVV10": 3.08, "HSE06-D3(BJ)": 3.86}, "positions_Å": "Mn1 7.82 8.92 8.01; C2 8.49 10.68 8.84; H3 8.00 10.90 9.80; H4 9.56 10.67 9.04; H5 8.30 11.55 8.19; C6 7.18 7.16 7.18; H7 8.00 6.45 7.03; H8 6.44 6.65 7.80; H9 6.71 7.30 6.20"}, {"state": "MnCl₂", "formula": "MnCl₂", "bonded_neighbours_Å": {"Mn1": "Cl2 2.16, Cl3 2.16"}, "bader_charges_e": {"Mn1": 1.31, "Cl3": -0.66}, "moments_muB": {"molecule": 5.0, "Mn1": 4.75, "Cl2": 0.13, "Cl3": 0.13}}]}, "run_times": ["r²SCAN+rVV10 relaxation in our DFT code, with the learned potential PET-MAD choosing the steps, 10 runs (69 to 78 atoms): 179 to 983 s each on 16 vCPUs (AMD EPYC, Intel Xeon).", "r²SCAN+rVV10 single point in our DFT code, with a search for lower electronic states, 10 runs (69 to 78 atoms): 123 to 1,543 s each on 16 vCPUs (AMD EPYC, Intel Xeon, Intel Xeon 6975P-C).", "search for low forms with the learned potential PET-MAD and D3(BJ), 7 runs (69 to 78 atoms): 362 to 2,106 s each on 16 vCPUs (AMD EPYC, Intel Xeon).", "search for low forms with the learned potential PET-MAD and D3(BJ) (72 atoms): 858 s on 32 vCPUs (AMD EPYC).", "rev-vdW-DF2 single point in our DFT code, with a search for lower electronic states, 5 runs (69 to 78 atoms): 45 to 144 s each on 16 vCPUs (AMD EPYC, Intel Xeon, Intel Xeon 6975P-C).", "RPBE single point in our DFT code, with a search for lower electronic states, 5 runs (69 to 78 atoms): 33 to 122 s each on 16 vCPUs (AMD EPYC, Intel Xeon).", "HSE06-D3(BJ) single point in our DFT code, with a search for lower electronic states, 3 runs (69 to 72 atoms): 20 to 24 s each on one H200.", "ωB97M-V single point in our DFT code, with a search for lower electronic states, 2 runs (69 to 72 atoms): 53 to 66 s each on one H200.", "anneals by molecular dynamics, and relaxations with a learned potential, and not DFT, 4 runs (69 to 78 atoms): 96 to 120 s each on one shared H100.", "HSE06-D3(BJ) single point in our DFT code, with a search for lower electronic states, 2 runs (75 to 78 atoms): 24 to 26 s each on one H100.", "ωB97M-V single point in our DFT code, with a search for lower electronic states, 3 runs (69 to 78 atoms): 55 to 72 s each on one H100.", "search for a molecule's low forms with the learned potential OrbMol-v2, 4 runs (2 to 9 atoms): 9 to 76 s each on 8 vCPUs (AMD EPYC).", "r²SCAN+rVV10 relaxation of a molecule in our DFT code, with the learned potential OrbMol-v2 choosing the steps, 4 runs (2 to 9 atoms): 12 to 61 s each on 16 vCPUs (AMD EPYC).", "r²SCAN+rVV10 single point of a molecule in our DFT code, with a search for lower electronic states, 4 runs (2 to 9 atoms): 34 to 81 s each on 8 vCPUs (AMD EPYC).", "rev-vdW-DF2 single point of a molecule in our DFT code, with a search for lower electronic states, 4 runs (2 to 9 atoms): 21 to 37 s each on 8 vCPUs (AMD EPYC).", "RPBE single point of a molecule in our DFT code, with a search for lower electronic states, 4 runs (2 to 9 atoms): 9 to 20 s each on 8 vCPUs (AMD EPYC).", "HSE06-D3(BJ) single point of a molecule in our DFT code, with a search for lower electronic states, 2 runs (2 to 5 atoms): 17 to 21 s each on 8 vCPUs (AMD EPYC).", "ωB97M-V single point of a molecule in our DFT code, with a search for lower electronic states, 2 runs (2 to 5 atoms): 60 to 72 s each on 8 vCPUs (AMD EPYC).", "HSE06-D3(BJ) single point of a molecule in our DFT code, with a search for lower electronic states, 2 runs (3 to 9 atoms): 15 s each on one H200.", "ωB97M-V single point of a molecule in our DFT code, with a search for lower electronic states, 2 runs (3 to 9 atoms): 23 to 26 s each on one H200.", "r²SCAN+rVV10 single point of the bulk crystal in our DFT code, with a search for lower electronic states (3 atoms): 7 s on 16 vCPUs (AMD EPYC).", "rev-vdW-DF2 single point of the bulk crystal in our DFT code, with a search for lower electronic states (3 atoms): 6 s on 16 vCPUs (AMD EPYC).", "RPBE single point of the bulk crystal in our DFT code, with a search for lower electronic states (3 atoms): 6 s on 16 vCPUs (AMD EPYC).", "HSE06-D3(BJ) single point of the bulk crystal in our DFT code, with a search for lower electronic states (3 atoms): 14 s on one H100.", "ωB97M-V single point of the bulk crystal in our DFT code, with a search for lower electronic states (3 atoms): 23 s on one H200."]}